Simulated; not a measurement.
{"series": "Ions by the loss of CO from Ru(chd)(CO)ₙ, in the gas", "what_changes": "the number of CO ligands, n", "about": "These values are gathered from the members' own records, and the series may have further members that aren't given here. A pair of members is compared in the methods that have both. The methods disagree on it if two put it in opposite orders, each by more than any stated margin, and it's otherwise too close to tell if one is within that margin. Signs are counted likewise. A percentage is null where the mean size is within the margin. Agreement between methods doesn't show that they're right.", "quantities": [{"quantity": "the threshold at 0 K of dissociative ionisation, in eV", "methods_and_checks": ["A threshold is the least energy that an electron has to bring for the parts at rest, with no barrier or resonance calculated, and a negative one means that the step gives out energy. Single points in PySCF, in a triple-zeta basis with diffuse functions (quadruple zeta for CCSD(T)), on ωB97X-D3(BJ) structures, with a shared spin–orbit shift and, unless the value is vertical, zero-point energy. A member may never have been made. Each ion has the lowest form that any start reached. Other isomers weren't searched for, and may lie lower. The check that follows covers only the members that are marked as within it. On 16 measured thresholds of dissociative ionisation (of halomethanes, three hydrides and three carbonyls), ωB97M-V is off by a mean of 0.25 eV (2.1%), which passes the limit of 3% that was set beforehand, as do its trends."], "members": [{"member": "e⁻ + Ru(chd)(CO) → Ru(chd)⁺ + CO + 2 e⁻", "note": "ωB97M-V lies 0.33 eV outside the other functionals' range for this value, so the main value is unsure. In smaller compounds of transition metals where it did so, CCSD(T) usually lay towards the others.", "ωB97M-V": 8.17, "PBE0-D3(BJ)": 8.5, "r²SCAN-D4": 8.73, "B2GP-PLYP-D3(BJ)": 8.73}, {"member": "e⁻ + Ru(chd)(CO)2 → Ru(chd)(CO)⁺ + CO + 2 e⁻", "note": "ωB97M-V lies 0.34 eV outside the other functionals' range for this value, so the main value is unsure. In smaller compounds of transition metals where it did so, CCSD(T) usually lay towards the others.", "ωB97M-V": 8.34, "PBE0-D3(BJ)": 8.67, "r²SCAN-D4": 8.92, "B2GP-PLYP-D3(BJ)": 8.98}, {"member": "e⁻ + Ru(chd)(CO)3 → Ru(chd)(CO)2⁺ + CO + 2 e⁻", "note": "ωB97M-V lies 0.36 eV outside the other functionals' range for this value, so the main value is unsure. In smaller compounds of transition metals where it did so, CCSD(T) usually lay towards the others.", "ωB97M-V": 8.31, "PBE0-D3(BJ)": 8.68, "r²SCAN-D4": 8.84, "B2GP-PLYP-D3(BJ)": 9.04}], "agreement": {"margin": 0.05, "all methods": {"on_each_member's_sign": {"agree": 3, "disagree": 0}, "on_each_pair's_order": {"agree": 2, "disagree": 1}}, "PBE0-D3(BJ) against ωB97M-V": {"on_each_member's_sign": {"agree": 3, "disagree": 0}, "on_each_pair's_order": {"agree": 2, "disagree": 0, "too_close_to_tell": 1}, "mean_difference": 0.343, "mean_absolute_difference_as_percent_of_the_mean_size": 4.1, "mean_absolute_difference_in_changes_between_members_as_percent_of_their_mean_size": 23.5}, "r²SCAN-D4 against ωB97M-V": {"on_each_member's_sign": {"agree": 3, "disagree": 0}, "on_each_pair's_order": {"agree": 2, "disagree": 0, "too_close_to_tell": 1}, "mean_difference": 0.557, "mean_absolute_difference_as_percent_of_the_mean_size": 6.7, "mean_absolute_difference_in_changes_between_members_as_percent_of_their_mean_size": 29.4}, "B2GP-PLYP-D3(BJ) against ωB97M-V": {"on_each_member's_sign": {"agree": 3, "disagree": 0}, "on_each_pair's_order": {"agree": 2, "disagree": 0, "too_close_to_tell": 1}, "mean_difference": 0.643, "mean_absolute_difference_as_percent_of_the_mean_size": 7.8, "mean_absolute_difference_in_changes_between_members_as_percent_of_their_mean_size": 100.0}}}, {"quantity": "the threshold at 0 K of dissociative attachment, with the electron on what remains, in eV", "methods_and_checks": ["A threshold is the least energy that an electron has to bring for the parts at rest, with no barrier or resonance calculated, and a negative one means that the step gives out energy. Single points in PySCF, in a triple-zeta basis with diffuse functions (quadruple zeta for CCSD(T)), on ωB97X-D3(BJ) structures, with a shared spin–orbit shift and, unless the value is vertical, zero-point energy. A member may never have been made. Each ion has the lowest form that any start reached. Other isomers weren't searched for, and may lie lower. Thresholds of attachment aren't checked against measurements."], "members": [{"member": "e⁻ + Ru(chd)(CO) → Ru(chd)⁻ + CO", "ωB97M-V": 1.83, "PBE0-D3(BJ)": 2.06, "r²SCAN-D4": 2.18, "B2GP-PLYP-D3(BJ)": 2.14}, {"member": "e⁻ + Ru(chd)(CO)2 → Ru(chd)(CO)⁻ + CO", "ωB97M-V": 1.04, "PBE0-D3(BJ)": 1.19, "r²SCAN-D4": 1.29, "B2GP-PLYP-D3(BJ)": 1.23}, {"member": "e⁻ + Ru(chd)(CO)3 → Ru(chd)(CO)2⁻ + CO", "ωB97M-V": 0.49, "PBE0-D3(BJ)": 0.59, "r²SCAN-D4": 0.52, "B2GP-PLYP-D3(BJ)": 0.61}], "agreement": {"margin": 0.05, "all methods": {"on_each_member's_sign": {"agree": 3, "disagree": 0}, "on_each_pair's_order": {"agree": 3, "disagree": 0}}, "PBE0-D3(BJ) against ωB97M-V": {"on_each_member's_sign": {"agree": 3, "disagree": 0}, "on_each_pair's_order": {"agree": 3, "disagree": 0}, "mean_difference": 0.16, "mean_absolute_difference_as_percent_of_the_mean_size": 14.3, "mean_absolute_difference_in_changes_between_members_as_percent_of_their_mean_size": 9.7}, "r²SCAN-D4 against ωB97M-V": {"on_each_member's_sign": {"agree": 3, "disagree": 0}, "on_each_pair's_order": {"agree": 3, "disagree": 0}, "mean_difference": 0.21, "mean_absolute_difference_as_percent_of_the_mean_size": 18.8, "mean_absolute_difference_in_changes_between_members_as_percent_of_their_mean_size": 23.9}, "B2GP-PLYP-D3(BJ) against ωB97M-V": {"on_each_member's_sign": {"agree": 3, "disagree": 0}, "on_each_pair's_order": {"agree": 3, "disagree": 0}, "mean_difference": 0.207, "mean_absolute_difference_as_percent_of_the_mean_size": 18.5, "mean_absolute_difference_in_changes_between_members_as_percent_of_their_mean_size": 14.2}}}]}